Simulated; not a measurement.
{"compound": "Be(C5Me5)Cl", "formula": "C10H15BeCl", "g_per_mol": 179.7, "ligands_with_charges_guessed_from_their_bond_lengths": {"C5Me5": "Cc1c(C)c(C)[c-](C)c1C, bound by 5 C", "Cl": "[Cl-], bound by 1 Cl"}, "crystal": "The start is a measured structure (at 121 K, Naglav et al., 2015, doi:10.1021/acs.organomet.5b00389; COD 4087601). As it's used here, it's in P2_1/c and is made of molecules, with 8 C10H15BeCl in a primitive cell.", "method": "Plane-wave PAW DFT in VASP 6.6.1, at 520 eV, without spin–orbit coupling. rev-vdW-DF2 relaxed the crystal, with its cell and in its starting symmetry unless a mode at Γ proved clearly unstable, and the free molecule. r²SCAN-D4, r²SCAN+rVV10 and, in all but the dearest crystals, PBE0-D4 are single points on those structures. The compound is taken to stay this crystal and to evaporate whole: melting, other crystal forms, the loss of a ligand and decomposition weren't calculated, so a value doesn't show that it can be sublimed. Each molecule is in a cube that keeps it over 9 Å from its images, with a dipole correction. The crystal's k-mesh is 2×2×1 for its energies, in a primitive cell of 11.8×12.3×14.2 Å, and repeats over at least 10.5 Å for its relaxation. PBE0's exact exchange is cut off at 7 Å in both phases. No larger or smaller molecule was tried in the vapour. Every method shares rev-vdW-DF2's harmonic vibrations. The crystal has no thermal expansion or disorder, which overstates the entropy of sublimation and the pressure. The gas is ideal, with one conformer and any mirror image. Above its melting point the real pressure is the liquid's, which is lower. The vibrations come from finite differences, of 0.007 Å in the gas and 0.007 Å in the crystal, in a cell of 216 atoms at one k-point, with Phonopy and no dipole–dipole correction. Imaginary modes count as real, and none as under 8 cm⁻¹. By our own approximation, each group that can turn has a weak further spring, so that its entropy tends to a free rotor's and doesn't grow without limit.", "known_errors": ["In a check against measurements, rev-vdW-DF2 met our marks for enthalpies and temperatures, but missed our mark for changes between like compounds. They're mostly halides, carbonyls, cyclopentadienyls and β-diketonates, with no amide or alkoxide. Some vibrations, single points and gases' shapes were redone after its first scores.", "On 69 measured crystals the enthalpy's mean error was 13% in rev-vdW-DF2, 13% in r²SCAN-D4, 19% in r²SCAN+rVV10 and 11% in PBE0-D4, with biases of +8%, +3%, +17% and +3%. Part of that is the measurements', as two of one compound differ by 13% on average, in the 39 that have several. In rev-vdW-DF2 the change between 92 like pairs was off by 14 kJ/mol (81% of its mean size), with the right sign in 40 of the 53 changes of 10 kJ/mol or more.", "On 29, the kelvins at which a measured pressure is reached were off by 8%, 12%, 8% and 12%, in that order of methods, and the pressures by a mean 1.0, 1.6, 1.0 and 1.7 powers of ten. For the 16 metal-organics, hypothetical packings included, log10 of the calculated pressure over the measured one averaged +1.2, +1.9, +0.1 and +2.4, and 9 M(acac)3's entropies of sublimation were 12 to 20% too high, which r²SCAN+rVV10's high enthalpies offset.", "Hypothetical packings were off by 24% in 25 enthalpies and 15% in 6 temperatures, in rev-vdW-DF2. The worst temperature, ZrBr4's, was off by -44%.", "A second DFT program, our DFT code, repeated 44 early crystals' static energies on the same structures. It differed by a mean 1.5% in r²SCAN+rVV10, but was always lower in rev-vdW-DF2: by 4 to 7% for compounds with carbon, and by up to 18% for halides.", "In small crystals, 680 eV (six tested) or finer grids (five) moved the static energies by 0.6% at most. Another 3 Å on the least vacuum and the mesh's least repeat (eleven) moved them by up to 0.3%, or 2% in SbI3. A larger cell for the vibrations moved six crystals' entropies by up to 1.6%, and their lowest optical modes by up to 7%, but in 39 whose first cell had forces of over 0.04 eV/Å it moved the entropy by up to 6%, and in 17 of those a low mode by 10 to 58%. ", "For a random 30 early molecules of over 35 atoms, a longer search of the gas's shapes, from another seed, gained at most 0.6 kJ/mol (0.3% of the static energy). "], "spin": {"net_unpaired_electrons": "0", "about": "No other spin of the crystal's own molecule was calculated."}, "sublimation": [{"change": "Be(C5Me5)Cl, crystal → Be(C5Me5)Cl, gas", "static_energy_kJ_per_mol": {"rev-vdW-DF2": 95.2, "r²SCAN-D4": 84.4, "r²SCAN+rVV10": 96.9, "PBE0-D4": 80.7, "range": "16.2 kJ/mol, 18% of their mean size"}, "enthalpy_at_298_K_kJ_per_mol": {"rev-vdW-DF2": 89.4, "r²SCAN-D4": 78.6, "r²SCAN+rVV10": 91.1, "PBE0-D4": 74.9, "range": "16.2 kJ/mol, 19% of their mean size"}, "entropy_at_298_K_and_1_bar_J_per_mol_K": 203, "zero_point_change_kJ_per_mol": -4.3}], "vapour_pressure_over_the_crystal": {"°C": [25, 75, 125], "log10_Pa": {"r²SCAN-D4": [1.8, 5.2], "r²SCAN+rVV10": [-0.4, 1.9, 3.6], "PBE0-D4": [2.5, 4.4, 5.7]}, "K_at_which_it_is_133_Pa_(1_Torr)": {"rev-vdW-DF2": 347, "r²SCAN-D4": 305, "r²SCAN+rVV10": 353, "PBE0-D4": 290, "range": "63 K, 19% of their mean size"}}, "parts_of_the_first_static_energy_kJ_per_mol": {"parting_the_rigid_molecules_in_rev-vdW-DF2": 98.4, "their_relaxing_in_the_gas_in_rev-vdW-DF2": -3.2, "the_D4_term_of_r²SCAN-D4": 48.3, "the_D4_term_of_PBE0-D4": 81.5}, "in_rev-vdW-DF2": {"mean_bonds_Å": {"measured": {"Be–Cl": 1.879, "Be–C": 1.884}, "relaxed_crystal": {"Be–Cl": 1.894, "Be–C": 1.884}, "gas": {"Be–Cl": 1.872, "Be–C": 1.892}}, "crystal": {"density_g_per_cm3": 1.204, "short_contacts_between_molecules_Å": {"C···H": 2.55, "Cl···H": 2.77, "H···H": 2.28, "C···Be": 4.16}, "lowest_optical_modes_at_Γ_cm-1": "24 27 30 36 38 39 41 42 43 44 45 48", "space_group": "P2_1/c", "hall_symbol": "-P 2ybc", "cell_Å_and_degrees": [12.33, 11.774, 14.225, 90.0, 106.313, 90.0], "fractional_sites": "Cl 0.4065 0.8694 0.6294; Cl 0.9698 0.8717 0.8495; C 0.4472 0.6519 0.8752; C 0.6857 0.7451 0.8533; C 0.2947 0.8636 0.8878; C 0.6800 0.0134 0.8597; C 0.4326 0.0896 0.8741; C 0.4827 0.7733 0.8744; C 0.5891 0.8149 0.8660; C 0.4129 0.8695 0.8793; C 0.5852 0.9370 0.8664; C 0.4760 0.9707 0.8743; C 0.7122 0.8802 0.5836; C 0.8720 0.6559 0.5925; C 0.8682 0.0945 0.6123; C 0.1200 0.7387 0.6238; C 0.1237 0.0146 0.6421; C 0.8371 0.8763 0.5966; C 0.9073 0.7781 0.6011; C 0.9084 0.9748 0.6102; C 0.0218 0.8162 0.6172; C 0.0226 0.9381 0.6230; Be 0.4657 0.8729 0.7676; Be 0.9563 0.8706 0.7136; H 0.4968 0.5949 0.8420; H 0.3573 0.6409 0.8356; H 0.4582 0.6224 0.9510; H 0.7134 0.7731 0.7897; H 0.6629 0.6547 0.8435; H 0.7602 0.7519 0.9175; H 0.2527 0.9469 0.8757; H 0.2948 0.8342 0.9616; H 0.2415 0.8036 0.8351; H 0.7464 0.0159 0.9304; H 0.6511 0.1011 0.8413; H 0.7214 0.9831 0.8051; H 0.3464 0.0979 0.8247; H 0.4865 0.1516 0.8508; H 0.4301 0.1144 0.9482; H 0.6741 0.7950 0.5747; H 0.6696 0.9303 0.5181; H 0.6912 0.9211 0.6461; H 0.7819 0.6466 0.5876; H 0.9210 0.6045 0.6548; H 0.8864 0.6174 0.5262; H 0.9379 0.1559 0.6238; H 0.8264 0.1074 0.6706; H 0.8055 0.1160 0.5423; H 0.1226 0.7135 0.5497; H 0.1128 0.6596 0.6632; H 0.2013 0.7792 0.6600; H 0.1283 0.0561 0.5738; H 0.2029 0.9671 0.6713; H 0.1201 0.0828 0.6943"}, "gas": {"Be(C5Me5)Cl": {"search": "The learned potential OrbMol-v2 relaxed 24 shaken starts, with any groups turned, and no other isomer tried. DFT relaxed the shape that it has in the crystal's start, and the potential's lowest. They ended within 0.3 kJ/mol. One ring was then turned halfway to its next atom and it was relaxed again, which gained under 0.3 kJ/mol, if anything.", "ligand_atoms_at_bonding_distance": "Be has 5 C and 1 Cl", "dipole_D": 3.83, "symmetry_within_0.3_Å": {"symmetry_number": 5}, "lowest_modes_cm-1": "64 64 67 71 71 77 77 144 144 160 274 274", "structure_Å": "Cl -1.654 -1.669 -1.049; C 2.519 -1.183 -0.365; C 1.324 1.149 -2.192; C 0.857 -1.250 2.363; C -1.076 2.524 -0.594; C -1.365 1.041 2.221; C 1.407 -0.252 0.011; C 0.871 0.795 -0.809; C 0.661 -0.282 1.236; C -0.207 1.412 -0.091; C -0.337 0.746 1.172; Be -0.451 -0.455 -0.286; H 2.564 -1.344 -1.451; H 2.403 -2.167 0.111; H 3.496 -0.779 -0.052; H 0.500 1.548 -2.800; H 1.733 0.276 -2.721; H 2.115 1.918 -2.164; H -0.084 -1.451 2.894; H 1.575 -0.856 3.102; H 1.248 -2.214 2.007; H -0.660 3.507 -0.317; H -2.091 2.466 -0.175; H -1.168 2.503 -1.689; H -1.628 0.141 2.795; H -2.292 1.436 1.781; H -0.994 1.793 2.938"}}}, "run_times": ["r²SCAN single point on a molecule, to choose its spin, in VASP (27 atoms): 51 s on 16 vCPUs (AMD EPYC).", "rev-vdW-DF2 relaxation of a crystal and its cell in VASP (216 atoms): 664 s on 32 vCPUs (Intel Xeon).", "rev-vdW-DF2 force constants of a crystal by finite differences in VASP, 8 runs (216 atoms): 1,858 to 2,588 s each on 32 vCPUs (AMD EPYC, Intel Xeon).", "phonons and free energies from the force constants, in Phonopy (216 atoms): 9 s on 4 vCPUs (AMD EPYC).", "single points on a crystal, up to r²SCAN+rVV10, in VASP (216 atoms): 371 s on 32 vCPUs (Intel Xeon).", "single points on a crystal, up to PBE0, in VASP (216 atoms): 2,467 s on 32 vCPUs (Intel Xeon).", "rev-vdW-DF2 single point on a molecule in its crystal's shape, in VASP, 2 runs (27 atoms): 81 to 89 s each on 16 vCPUs (AMD EPYC).", "a search of a molecule's shapes, with the learned potential OrbMol-v2 (27 atoms): 58 s on 8 vCPUs (AMD EPYC).", "rev-vdW-DF2 relaxation of a molecule in VASP, 3 runs (27 atoms): 71 to 412 s each on 16 vCPUs (AMD EPYC).", "rev-vdW-DF2 force constants of a molecule by finite differences in VASP (27 atoms): 1,192 s on 16 vCPUs (Intel Xeon).", "single points on a molecule, up to r²SCAN+rVV10, in VASP (27 atoms): 268 s on 16 vCPUs (AMD EPYC).", "single points on a molecule, up to PBE0, in VASP (27 atoms): 149 s on 16 vCPUs (Intel Xeon)."]}